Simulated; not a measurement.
{"formula": "Ba2Zn15Al2", "space_group": "R-3m", "property": "relaxed structure and formation energy", "method": {"name": "r²SCAN", "program": "dft", "known_error": "On alloys and other crystals with few anions or none in our tests, it missed measured formation enthalpies by 0.05 eV per atom and volumes by 1.5% on average. Its competing phases and elements may have used any of our builds. Put on one zero, their energies agreed within 0.13 meV per atom in nine of ten, but about one magnetic run in fifty ended in another state."}, "notes": ["A learned potential took the relaxation's first steps, and DFT finished it. No distortion of lower symmetry was looked for, except any that an order of spins or orbitals brings, so the crystal may be unstable against one.", "The hull is built from a list of measured and predicted phases of these elements, in the same method. Most of those were relaxed by a learned potential and then loosely by DFT, which in a few left the potential's cell as it was.", "The states at the Fermi level are averaged over about 0.1 eV.", "A label such as Zn1 counts that element's sites, in the structure's order.", "The formation energy is relative to bcc Ba, hcp Zn and fcc Al.", "Our list of phases has no other structure of this formula, so none was compared."], "structure": {"cell": {"a": 9.26, "c": 13.46}, "sites": [["Ba", "6c", 0, 0, 0.3409], ["Zn", "9d", 0.5, 0, 0.5], ["Zn", "18f", 0.2842, 0, 0], ["Zn", "18h", 0.167, 0.833, 0.4925], ["Al", "6c", 0, 0, 0.0979]], "relaxed_in": "r²SCAN", "before_relaxation": {"source": "a calculated one from the Alexandria database", "space_group": "R-3m", "cell": {"a": 9.375, "c": 13.646}, "sites": [["Ba", "6c", 0, 0, 0.339], ["Zn", "9d", 0.5, 0, 0.5], ["Zn", "18f", 0.288, 0, 0], ["Zn", "18h", 0.1654, 0.8346, 0.4902], ["Al", "6c", 0, 0, 0.0974]]}}, "values": {"formation_energy_eV_per_atom": -0.174, "energy_above_hull_meV_per_atom": 62, "cohesive_energy_eV_per_atom": 1.93, "band_gap_eV": 0.0, "states_at_fermi_level_per_eV_per_atom": 0.19, "unenhanced_sommerfeld_coefficient_mJ_per_K2_per_mol_of_atoms": 0.44, "density_g_per_cm3": 6.53, "volume_Å3_per_atom": 17.53, "magnetic_order": "none", "dimensions_of_bonding": 3, "is_polar": false, "nearest_neighbours_Å": {"Al–Al": 2.63, "Zn–Zn": 2.63, "Ba–Al": 3.27}, "neighbours": {"Ba": "1 Al at 3.27 Å and 18 Zn at 3.34 to 3.56 Å", "Zn1": "8 Zn (4 at 2.63 and 4 at 2.67 Å), 2 Al at 2.83 Å and 2 Ba at 3.56 Å [icosahedron]", "Zn2": "8 Zn (4 at 2.63, 2 at 2.72 and 2 at 2.93 Å), 2 Al at 2.94 Å and 2 Ba at 3.34 Å [distorted icosahedron]", "Zn3": "8 Zn at 2.67 to 2.93 Å, 1 Al at 2.86 Å and 3 Ba (1 at 3.37 and 2 at 3.49 Å) [distorted icosahedron]", "Al": "1 Al at 2.63 Å, 12 Zn (3 at 2.83, 3 at 2.86 and 6 at 2.94 Å) and 1 Ba at 3.27 Å"}, "lowest_mixture_of_other_formulas": [{"formula": "BaZn13", "space_group": "Fm-3c", "share_of_atoms": 0.699, "formation_energy_eV_per_atom": -0.216, "structure_is_from": "the Materials Project"}, {"formula": "BaZnAl3", "space_group": "I4mm", "share_of_atoms": 0.155, "formation_energy_eV_per_atom": -0.29, "structure_is_by_analogy": true}, {"formula": "Ba2Zn9Al", "space_group": "C2", "share_of_atoms": 0.146, "formation_energy_eV_per_atom": -0.272, "structure_is_from": "our own calculations"}], "energy_above_that_mixture_meV_per_atom": 62}, "notes_on_the_results": {"notes": ["No lower state came from starting with parallel spins.", "Its electrons could fill whole bands, but these overlap the next by at least 0.86 eV."]}, "run_times": {"relaxation_and_ground_state": ["The learned potential PET-MAD, first guess at the structure, which DFT may not use (19 atoms): 10 s on 4 vCPUs (Intel Xeon).", "r²SCAN single point, 2 runs (19 atoms): 18 s (108 k-points, light settings) and 24 s (32 k-points, spin-polarised) on 4 vCPUs (Intel Xeon).", "r²SCAN single point, 3 runs (19 atoms): from 12 s (108 k-points, spin-polarised, light settings) to 13 s (7×7×7 k-mesh) on 16 vCPUs (Intel Xeon), summing to 37 s.", "r²SCAN relaxation (19 atoms, 112 k-points, 5 steps): 7 s on 16 vCPUs (AMD EPYC).", "r²SCAN single point with band energies (19 atoms, 175 k-points, bands at 92 k-points): 47 s on 16 vCPUs (Intel Xeon).", "Together these used 28 vCPU-minutes."]}}